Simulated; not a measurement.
{"formula": "IrPTe", "space_group": "Pbca", "property": "relaxed structure and formation energy", "method": {"name": "r²SCAN", "program": "our DFT code", "known_error": "On compounds other than oxides and halides in our tests, it missed measured formation enthalpies by 0.06 eV per atom and volumes by 1.6% on average. Its competing phases and elements may have used any of our builds. Put on one zero, their energies agreed within 0.13 meV per atom in nine of ten, but about one magnetic run in fifty ended in another state."}, "notes": ["A learned potential took the relaxation's first steps, and DFT finished it. No distortion of lower symmetry was looked for, except any that an order of spins or orbitals brings, so the crystal may be unstable against one.", "The values with spin–orbit coupling rest on a further run, with no atom moved. All the others leave it out. In our tests on six compounds, our DFT code and VASP differed by 0.01 eV per atom on average in the coupling's effect on the formation energy.", "The hull is built from a list of measured and predicted phases of these elements, in the same method. Most of those were relaxed by a learned potential and then loosely by DFT, which in a few left the potential's cell as it was.", "In our tests the cohesive energies of 22 transition metals missed by 0.4 eV per atom on average, and a compound carries its elements' errors in proportion.", "The formation energy is relative to fcc Ir, black P (measured enthalpies usually start from red P or else from white P, which lies higher) and trigonal Te.", "A real form can lie above another if it is made at high pressure or temperature. DFT can also misrank two forms, as r²SCAN puts rutile above anatase, and hcp Co above bcc."], "caution": "Some of these results are doubtful; see the notes after them.", "values": {"formation_energy_eV_per_atom": -0.552, "energy_above_hull_meV_per_atom": 36, "cohesive_energy_eV_per_atom": 4.81, "band_gap_eV": 1.05, "gap_is_direct": false, "least_direct_gap_eV": 1.12, "density_g_per_cm3": 10.25, "volume_Å3_per_atom": 18.95, "magnetic_order": "none", "formation_energy_with_spin_orbit_eV_per_atom": -0.534, "band_gap_with_spin_orbit_eV": 1.06, "least_direct_gap_with_spin_orbit_eV": 1.12, "dimensions_of_bonding": 3, "is_polar": false, "nearest_neighbours_Å": {"Ir–P": 2.37, "P–Te": 2.54}, "neighbours": {"Ir": "3 P (1 at 2.37, 1 at 2.38 and 1 at 2.42 Å) and 3 Te (1 at 2.64, 1 at 2.67 and 1 at 2.72 Å) [IrP₃Te₃ octahedron, angles 80 to 101°; 1 more Te at 3.63 Å]", "P": "3 Ir (1 at 2.37, 1 at 2.38 and 1 at 2.42 Å) and 1 Te at 2.54 Å", "Te": "1 P at 2.54 Å and 3 Ir (1 at 2.64, 1 at 2.67 and 1 at 2.72 Å)"}, "lowest_mixture_of_other_formulas": [{"formula": "IrP2", "space_group": "P2_1/c", "share_of_atoms": 0.5, "formation_energy_eV_per_atom": -0.829, "structure_is_from": "the Materials Project"}, {"formula": "IrTe2", "space_group": "Pnma", "share_of_atoms": 0.5, "formation_energy_eV_per_atom": -0.346, "structure_is_from": "the Materials Project"}], "energy_above_that_mixture_meV_per_atom": 36}, "structure": {"cell": {"a": 6.069, "b": 6.089, "c": 12.305}, "sites": [["Ir", "8c", 0.0209, 0.174, 0.1418], ["P", "8c", 0.123, 0.5455, 0.1898], ["Te", "8c", 0.1197, 0.2112, 0.9271]], "relaxed_in": "r²SCAN", "before_relaxation": {"source": "a calculated one from the Materials Project", "space_group": "Pbca", "cell": {"a": 6.106, "b": 6.11, "c": 12.372}, "sites": [["Ir", "8c", 0.022, 0.1801, 0.1412], ["P", "8c", 0.1237, 0.5496, 0.1903], ["Te", "8c", 0.122, 0.2064, 0.927]]}}, "notes_on_the_results": {"notes": ["Through its 3 P, Ir shares corners with 6 Ir (Ir–P–Ir 115 to 119°). That count leaves out Te.", "Another structure of this formula, one built by analogy with a form of IrAsTe, in space group P2_13, lies 28 meV per atom below the crystal. That structure has a formation energy of −0.580 eV per atom and 18.6 Å³ per atom, and is listed with 12 atoms in its primitive cell. On its own mesh of k-points, that structure's gap is 1.1 eV in r²SCAN.", "The IrTe₂ in the mixture lies 37 meV per atom below a measured form, which is in space group P-3m1 (COD 9009106).", "The relaxed crystal is itself among the listed phases, one from the Materials Project, and the Materials Project or the COD lists a sample in its space group.", "No moments survive from a start with parallel spins.", "The band gap is indirect, from a point near k = (0.46, 0, 0) to a point near k = (0.33, 0, 0). At their nearest, the two edges' k-points lie 0.13 Å⁻¹ apart. The least direct gap lies at a point near k = (0.4, 0, 0). Here k is in the reciprocal axes of the conventional cell.", "Without spin–orbit coupling, a narrow gap in r²SCAN of a compound of Sb, Te, Hg or Tl can be too wide as well as too narrow."]}, "run_times": {"relaxation_and_ground_state": ["The learned potential PET-MAD, first guess at the structure, which DFT may not use (24 atoms): 7 s on 4 vCPUs (AMD EPYC).", "Our DFT code, r²SCAN single point, 2 runs (24 atoms): 15 s (18 k-points) and 33 s (24 k-points, spin-polarised) on 4 vCPUs (AMD EPYC).", "Our DFT code, r²SCAN single point (24 atoms, 100 k-points): 12 s on 16 vCPUs (AMD EPYC).", "Our DFT code, r²SCAN relaxation (24 atoms, 24 k-points, 6 steps): 12 s on 16 vCPUs (AMD EPYC).", "Our DFT code, r²SCAN single point with band energies, 2 runs (24 atoms, 24 k-points): 11 s (bands at 29 k-points) and 19 s (bands at 57 k-points) on 16 vCPUs (AMD EPYC).", "Our DFT code, r²SCAN single point with band energies (24 atoms, 24 k-points, bands at 14 k-points): 24 s on 4 vCPUs (AMD EPYC).", "Our DFT code, r²SCAN+SOC single point with band energies (24 atoms, 18 k-points, bands at 16 k-points): 32 s on 16 vCPUs (AMD EPYC).", "Together these used 28 vCPU-minutes."]}}